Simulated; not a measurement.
{"formula": "Rb3Bi", "space_group": "P6_3/mmc", "property": "band gap under pressure", "method": {"name": "r²SCAN+rVV10, from cells of slightly less and more volume with the shape and atoms relaxed, at 0 K", "program": "dft", "known_error": "In our tests of r²SCAN on nine mostly stiff crystals without moments, the gap's dE/d ln V was on average 1.0 eV from the measured one and its dE/dP 7 meV per GPa, though a soft crystal's error per GPa can be many times that."}, "notes": ["The remaining notes are on the crystal's structure and ground state.", "Without spin–orbit coupling, the gap in r²SCAN+rVV10 of a compound of Pb, Bi or Po can be far wider than the real one, as it is in PbTe and Bi₂Te₃.", "With spin–orbit coupling a gap in r²SCAN+rVV10 is usually too narrow, so it needn't be nearer the real one than the gap without."], "caution": "Some of these results are doubtful; see the notes after them.", "structure": {"cell": {"a": 6.407, "c": 11.307}, "sites": [["Rb", "2b", 0, 0, 0.25], ["Rb", "4f", "1/3", "2/3", 0.5833], ["Bi", "2c", "1/3", "2/3", 0.25]], "relaxed_in": "r²SCAN+rVV10", "starting_structure": "a calculated one from the Materials Project"}, "values": {"gap_slope_with_pressure_meV_per_GPa": 72.6, "gap_slope_with_log_volume_eV": -0.79, "least_direct_gap_slope_with_log_volume_eV": -1.15, "hydrostatic_bulk_modulus_GPa": 10.8}, "ground_state": {"method": "r²SCAN+rVV10", "program": "dft", "energy_above_hull_meV_per_atom": 0, "band_gap_eV": 0.16, "band_gap_with_spin_orbit_eV": 0.0, "magnetic_order": "none"}, "notes_on_the_results": {"notes": ["With 1% less and more volume (steps of 0.01 in ln V), and the shape and atoms relaxed, the pressure changes by +0.11 and −0.11 GPa, which is a bulk modulus of 10.8 GPa. Each 1% of volume changes a by 0.31% and c by 0.37%.", "The r²SCAN+rVV10 gap changes by +8 meV when squeezed and by −8 meV when stretched, so dE/d ln V is −0.79 eV and dE/dP is 72.6 meV per GPa.", "The least direct gap changes by +12 meV when squeezed and by −11 meV when stretched, so its dE/d ln V is −1.15 eV and its dE/dP is 105.9 meV per GPa.", "A slope of under 1 eV in the volume is within the method's error, so even its sign is unsure.", "Spin–orbit coupling closes the gap in r²SCAN+rVV10, so these values, which leave it out, may be far off.", "The remaining notes are on the crystal's structure and ground state.", "Spin–orbit coupling takes the ground state's density of states at the Fermi level from 0.00 to 1.27 per eV per atom."]}, "run_times": {"this_property": ["r²SCAN+rVV10 relaxation in a fixed cell, 5 runs (8 atoms, 144 k-points): from 7 s (1 step) to 11 s (3 steps) on 16 vCPUs (AMD EPYC), summing to 47 s.", "r²SCAN+rVV10 single point with band energies, 2 runs (8 atoms, 75 k-points, bands at 56 k-points): 7 to 9 s each on 16 vCPUs (AMD EPYC).", "Together these used 17 vCPU-minutes."]}}